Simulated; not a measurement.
{"title": "On MgCl₂(10-14), Hdmae hands one dmae to one Mg atom, and leaves with one of the surface's halogen atoms", "sort": "barrier of a ligand exchange", "process": "A model of a step in thermal atomic layer etching. Materials and reagents are varied systematically, so this pair needn't be a known or workable etch.", "equation": "Cl* + Hdmae → dmae* + HCl", "notation": "A star marks what is bound to the surface. Each gas is the one written molecule, though some would condense or form dimers, as those of Al and Ga do strongly. dmae is 2-dimethylaminoethoxide.", "surface": "MgCl₂(10-14). The reacting atom is one of the top Mg atoms, chosen for its low coordination. It starts with 5 Cl as neighbours, of which no Cl is terminal. Only paths that hand the ligand to that atom were searched.", "series": [{"series": "On chlorides, heavier halides and chlorinated surfaces, Hdmae hands one dmae to a metal atom, and leaves with one of the surface's halogen atoms", "what_changes": "the surface", "here": "MgCl₂(10-14)"}, {"series": "On the (10-14) face of a dichloride of the CdCl₂ type, Hdmae hands one dmae to a metal atom, and leaves with one of the surface's halogen atoms", "what_changes": "the compound", "here": "MgCl₂"}, {"series": "On MgCl₂(10-14), HL hands one L to one Mg atom, and leaves with one of the surface's halogen atoms", "what_changes": "the ligand L", "here": "dmae"}], "method": {"slab": "The slab was cut from the crystal, at r²SCAN+rVV10's lattice, as a stoichiometric and nonpolar one whose ending the learned potential PET-MAD chose. Both its sides were relaxed in r²SCAN+rVV10 before its lowest atoms were held. For this record DFT relaxed all but the 18 held atoms of the slab's 72 (Mg₂₄Cl₄₈), in a periodic cell of 13.03 by 13.03 Å at 113° (1.56 nm²) that is 25 Å high.", "dft": "Plane-wave PAW DFT, with a cutoff of 540 eV (around which the plane waves fade out), the Γ point alone, Gaussian smearing of 0.02 eV and a dipole correction. Each gas is one molecule in a box, at the same cutoff. Structures were converged on r²SCAN+rVV10's own forces, to 0.03 eV/Å unless a doubt says otherwise, by our optimiser, in which a learned potential only chooses the next point. Each energy is then a single point with a search for lower electronic states, magnetic ones included. The values in HSE06-D3(BJ), rev-vdW-DF2, RPBE and ωB97M-V are such single points on r²SCAN+rVV10's structures, and not those methods' own minima or saddles. RPBE has no dispersion term, so can put a state that dispersion binds, as it does a large adsorbed molecule, far too high.", "search": "Paths were searched with the potential PET-MAD (PET-MAD-S 1.6, learned from r²SCAN without spin), with D3(BJ) added. From 32 choices of reacting atoms it relaxed 303 poses with the bonds half made, tried to climb from 60 of them to saddles, and drove the bonds from 30 other starts, and found 22 paths, repeats included. The choices were of these sorts: H goes to a bridging Cl of the same Mg atom; H goes to a bridging Cl that isn't bonded to that Mg atom. 3 of the lowest paths were then tried in the DFT run that was kept. The record gives one that runs downhill from the gas if there is one, and otherwise the lowest, preferring those without side reactions. Each saddle has a negative curvature in DFT, and was followed down on both sides. A lower path, or another reaction altogether, may exist. Any barrier between the gas and the path's start wasn't searched for in DFT. Where a path's products lie above its saddle, it was ranked mostly by their energy in the potential. The potential also searched for deeper bound states, from about 30 starts in which the ligand had already passed. By the potential, none was deep enough for its rise to the products to exceed the path's largest.", "zero_point_terms": "They are harmonic, from the vibrations of 15 atoms at and around the reacting bonds, with all the others held. None is given for a value whose free molecule isn't wholly among those atoms.", "warnings": "The optimiser's points go through the program's interface for dynamics, which can warn of a trajectory's energy whenever the search jumps to an unrelated structure. A real change of electronic state at a given structure shows against its single point, and is then listed as a doubt."}, "known_errors": ["This sort missed our check against the temperatures at which chlorosilanes begin to exchange Cl for F on fluoride powders, which tests only an order. Over 14 cases, the path's highest point over the free reagent in r²SCAN+rVV10 put 16 of 22 like pairs (73%) in the measured order, where the mark was 75% and chance gives 50%. No other reagent or sort of surface was tested. Si(CH₃)₄, which doesn't react, lay above SiCl₄ on 5 of the 5 fluorides that have both values, where the mark was 5 of 6. No single step's measured barrier was found.", "A search with twice the effort and another seed led DFT to a highest saddle or a product over 0.1 eV lower in 8 of 28 repeated cases (by up to 1.19 eV), and to another sort of outcome in 3. On bare oxides alone, it found a lower one in 4 of 7. A finer k-mesh changed 14 cases' energies by 0.003 eV on average (0.4% of their mean size), and by at most 0.01.", "Molecules and crystals passed our check of the changes between like cases, against measured or tabulated enthalpies, which include the vibrations that these energies lack. r²SCAN+rVV10's mean errors, with their shares of the enthalpies' mean size, were 0.17 eV (5%) for 19 sublimations of halides, 0.10 eV (9%) for 13 gaseous dimers and adducts, 0.31 eV (33%) for 9 gas reactions that each exchange two to four F for Cl (half of it from InF₃ alone) and 0.33 eV (35%) for 4 reactions that form gaseous acetylacetonates. In the first two groups its values mostly lie above the enthalpies. On r²SCAN+rVV10's structures the four shares were 4, 8, 50 and 52% in HSE06-D3(BJ); 11, 10, 39 and 46% in rev-vdW-DF2; 43, 42, 41 and 53% in RPBE; 4, 5, 35 and 24% in ωB97M-V.", "Energies are electronic ones, extrapolated to no smearing, with no zero-point, thermal or entropy terms and no spin–orbit coupling. They hold for this slab and coverage, and the slab's size wasn't varied for this case."], "doubts": ["Some of these results are doubtful; see the notes after them."], "reacting_bonds": {"site_and_mechanism": "H goes to a bridging Cl of the same Mg atom", "bonds_to_form": ["O74–Mg24", "H73–Cl61"], "bonds_to_break": ["H73–O74"], "bonds_free_to_break_or_stay": ["Cl61–Mg15", "Cl61–Mg24"]}, "outcome": "One saddle was found on the path.", "values": [{"quantity": "barrier", "definition": "The energy of the saddle less that of the adsorbed complex. The path itself starts 0.12 eV above the latter, and no barrier between those two was calculated.", "eV": {"r²SCAN+rVV10": 1.33, "HSE06-D3(BJ)": 1.34, "rev-vdW-DF2": 1.19, "RPBE": 1.09, "ωB97M-V": 1.49}, "agreement": "The slab's 4 methods with dispersion span 0.30 eV, or 23% of r²SCAN+rVV10's value.", "zero_point_term_to_add_eV": {"r²SCAN+rVV10": -0.11}}, {"quantity": "saddle's energy from the gas", "definition": "The energy of the saddle less that of the reactants apart. It's negative where the saddle lies below the gas's level.", "eV": {"r²SCAN+rVV10": -0.19, "HSE06-D3(BJ)": -0.11, "rev-vdW-DF2": -0.14, "RPBE": 0.76, "ωB97M-V": -0.13}, "agreement": "The slab's 4 methods with dispersion agree on the sign, and span 0.08 eV, or 42% of r²SCAN+rVV10's value. RPBE, without dispersion, has the opposite sign to r²SCAN+rVV10."}, {"quantity": "reverse barrier", "definition": "The energy of the saddle less that of the path's end.", "eV": {"r²SCAN+rVV10": 0.52, "HSE06-D3(BJ)": 0.54, "rev-vdW-DF2": 0.52, "RPBE": 0.53, "ωB97M-V": 0.64}, "agreement": "The slab's 4 methods with dispersion span 0.12 eV, or 23% of r²SCAN+rVV10's value.", "zero_point_term_to_add_eV": {"r²SCAN+rVV10": 0.02}}, {"quantity": "adsorption energy", "definition": "The energy of the adsorbed complex less that of the reactants apart. It's negative where the gas binds, before it reacts. Only places near the reacting sites were searched.", "eV": {"r²SCAN+rVV10": -1.52, "HSE06-D3(BJ)": -1.45, "rev-vdW-DF2": -1.32, "RPBE": -0.34, "ωB97M-V": -1.62}, "agreement": "The slab's 4 methods with dispersion agree on the sign, and span 0.30 eV, or 20% of r²SCAN+rVV10's value. RPBE, without dispersion, has the same sign as r²SCAN+rVV10."}, {"quantity": "reaction energy", "definition": "The energy of the products apart less that of the reactants apart. It's negative where the step releases energy. The surface after was relaxed from this path's end, and may not be in its lowest form.", "eV": {"r²SCAN+rVV10": -0.36, "HSE06-D3(BJ)": -0.31, "rev-vdW-DF2": -0.37, "RPBE": 0.2, "ωB97M-V": -0.45}, "agreement": "The slab's 4 methods with dispersion agree on the sign, and span 0.14 eV, or 39% of r²SCAN+rVV10's value. RPBE, without dispersion, has the opposite sign to r²SCAN+rVV10."}, {"quantity": "reaction energy before anything leaves", "definition": "The energy of the path's end less that of the reactants apart.", "eV": {"r²SCAN+rVV10": -0.71, "HSE06-D3(BJ)": -0.65, "rev-vdW-DF2": -0.66, "RPBE": 0.23, "ωB97M-V": -0.77}, "agreement": "The slab's 4 methods with dispersion agree on the sign, and span 0.12 eV, or 17% of r²SCAN+rVV10's value. RPBE, without dispersion, has the opposite sign to r²SCAN+rVV10."}, {"quantity": "desorption energy of what leaves", "definition": "The energy of the products apart less that of the path's end. It includes the surface's relaxation afterwards, and no barrier to it was searched for.", "eV": {"r²SCAN+rVV10": 0.35, "HSE06-D3(BJ)": 0.34, "rev-vdW-DF2": 0.29, "RPBE": -0.03, "ωB97M-V": 0.32}, "agreement": "The slab's 4 methods with dispersion agree on the sign, and span 0.06 eV, or 17% of r²SCAN+rVV10's value.", "zero_point_term_to_add_eV": {"r²SCAN+rVV10": -0.04}}, {"quantity": "reaction energy once the surface has settled", "definition": "The same equation's energy, with the surface after in the lowest form that a separate search found for the ligand on that atom. It was relaxed by DFT, at a cutoff of 570 eV throughout, and no path to it was calculated. This record's doubts don't cover that form.", "eV": {"r²SCAN+rVV10": -0.7, "rev-vdW-DF2": -0.67, "RPBE": 0.0, "HSE06-D3(BJ)": -0.61, "ωB97M-V": -0.78}, "agreement": "The slab's 4 methods with dispersion agree on the sign, and span 0.17 eV, or 24% of r²SCAN+rVV10's value."}], "rate_constants": {"about": "log₁₀ of rates in s⁻¹ over one saddle at one site, by harmonic transition-state theory. Each takes its method's energies, and r²SCAN+rVV10's quantum vibrations of the atoms that the zero-point terms cover, with those under 50 cm⁻¹ raised to that. The spread is that of the methods with dispersion. It isn't the whole error, since tunnelling, other paths, anharmonic motion and the other atoms' entropy are left out. None is given where a barrier is too low for the theory, or from a molecule that the method binds by under 3kT. They haven't been checked against measurements, and aren't rates of growth or etching.", "tables": [{"of": "From the adsorbed complex over the saddle. The molecule can desorb instead, so this doesn't rank gases by how readily they react.", "rates": [{"celsius": 150, "log10_per_second": {"r²SCAN+rVV10": -1.9, "HSE06-D3(BJ)": -1.9, "rev-vdW-DF2": -0.2, "RPBE": 0.9, "ωB97M-V": -3.8}, "spread_in_decades": 3.6}, {"celsius": 250, "log10_per_second": {"r²SCAN+rVV10": 0.9, "HSE06-D3(BJ)": 0.8, "rev-vdW-DF2": 2.3, "RPBE": 3.1, "ωB97M-V": -0.6}, "spread_in_decades": 2.9}, {"celsius": 350, "log10_per_second": {"r²SCAN+rVV10": 2.8, "HSE06-D3(BJ)": 2.7, "rev-vdW-DF2": 3.9, "RPBE": 4.7, "ωB97M-V": 1.5}, "spread_in_decades": 2.4}]}, {"of": "Backwards from the path's end over the saddle. The molecule can desorb instead, so this doesn't rank gases by how readily they react.", "rates": [{"celsius": 150, "log10_per_second": {"r²SCAN+rVV10": 5.8, "HSE06-D3(BJ)": 5.6, "rev-vdW-DF2": 5.8, "RPBE": null, "ωB97M-V": 4.3}, "spread_in_decades": 1.5}, {"celsius": 250, "log10_per_second": {"r²SCAN+rVV10": 7.0, "HSE06-D3(BJ)": 6.8, "rev-vdW-DF2": 7.0, "RPBE": null, "ωB97M-V": 5.8}, "spread_in_decades": 1.2}, {"celsius": 350, "log10_per_second": {"r²SCAN+rVV10": 7.8, "HSE06-D3(BJ)": 7.6, "rev-vdW-DF2": 7.8, "RPBE": null, "ωB97M-V": 6.8}, "spread_in_decades": 1.0}]}]}, "notes": ["Where two minima follow each other on the path, the saddle between them wasn't located. They can differ in conformation or in bonding.", "The first search's path had its top at +0.01 eV from the reactants apart in r²SCAN+rVV10, and a saddle at which none of the step's bonds was clearly changing. So the search was repeated from another seed. This record gives the second path. The first's reaction energy is -0.36 eV."], "states": {"about": "All of these are r²SCAN+rVV10's, unless a key names another method. An atom's number is its place in the cell, and a bonded neighbour is any atom within about 1.3 times the sum of the covalent radii, which at a saddle can be a mere contact. Energies count from the surface before the step, with any arriving gas far away. An imaginary wavenumber is from DFT's curvature along a direction that the optimiser's model gave, so its size is a lower limit. Stiff vibrations are the harmonic ones above 1300 cm⁻¹, of the atoms around the reacting bonds alone. A slab's gap and edges are those of the whole thin slab at its k-points, surface states and underside included, so they aren't the material's own. Where a molecule has no bound empty level, its LUMO is a state of its box. The dipole is the whole cell's, and is positive where its positive end is on top.", "in_order": [{"state": "the surface before the step", "is": "a minimum", "lengths_Å": {"Cl61–Mg15": 2.39, "Cl61–Mg24": 2.39}, "bonded_neighbours_Å": {"Mg15": "Cl62 2.39, Cl61 2.39, Cl49 2.44, Cl59 2.56, Cl60 2.56", "Mg24": "Cl66 2.39, Cl61 2.39, Cl48 2.44, Cl58 2.56, Cl59 2.56", "Cl61": "Mg24 2.39, Mg15 2.39"}, "bader_charges_e": {"Mg15": 1.74, "Mg24": 1.74, "Cl61": -0.86}, "gap_eV": {"r²SCAN+rVV10": 6.11, "HSE06-D3(BJ)": 6.69}, "band_edges_from_the_vacuum_eV": {"r²SCAN+rVV10": {"highest_filled": -7.84, "lowest_empty": -1.73}, "HSE06-D3(BJ)": {"highest_filled": -8.43, "lowest_empty": -1.74}}, "dipole_e_Å": 0.01}, {"state": "the arriving gas", "is": "a molecule of C₄H₁₁NO", "lengths_Å": {"H73–O74": 0.97}, "stiff_vibrations_per_cm": [1333, 1435, 1513, 2965, 3061, 3663], "bonded_neighbours_Å": {"H73": "O74 0.97", "O74": "H73 0.97, C75 1.41"}, "bader_charges_e": {"H73": 0.57, "O74": -1.14}, "homo_lumo_gap_eV": {"r²SCAN+rVV10": 5.39, "HSE06-D3(BJ)": 5.81}}, {"state": "the adsorbed complex", "is": "a minimum off the path, the lowest that was found with the gas whole, which may lie at another site", "energy_eV": -1.52, "lengths_Å": {"H73–O74": 0.96, "O74–Mg23": 2.07, "N77–Mg24": 2.34}, "stiff_vibrations_per_cm": [1394, 1419, 1482, 3045, 3142, 3771], "bonded_neighbours_Å": {"Mg23": "O74 2.07, Cl66 2.39, Cl65 2.42, Cl46 2.49, Cl56 2.61, Cl58 2.70", "Mg24": "N77 2.34, Cl66 2.42, Cl61 2.45, Cl58 2.52, Cl59 2.64, Cl48 2.64", "H73": "O74 0.96", "O74": "H73 0.96, C75 1.44, Mg23 2.07", "N77": "C78 1.48, C79 1.48, C76 1.49, Mg24 2.34"}, "bader_charges_e": {"Mg23": 1.75, "Mg24": 1.74, "H73": 0.6, "O74": -1.21, "N77": -1.09, "sum over the atoms from the gas": 0.0}, "gap_eV": {"r²SCAN+rVV10": 6.01, "HSE06-D3(BJ)": 6.53}, "dipole_e_Å": 1.07, "other_bonds_since_the_reactants": "Mg23–O74 and Mg24–N77 formed"}, {"state": "the path's start", "is": "a minimum", "energy_eV": -1.39, "lengths_Å": {"O74–Mg24": 2.1, "H73–Cl61": 2.21, "H73–O74": 0.97, "Cl61–Mg15": 2.43, "Cl61–Mg24": 2.5}, "other_bonds_since_the_reactants": "Mg15–N77 formed"}, {"state": "the saddle", "is": "a saddle", "energy_eV": -0.19, "lengths_Å": {"O74–Mg24": 2.0, "H73–Cl61": 1.6, "H73–O74": 1.13, "Cl61–Mg15": 3.22, "Cl61–Mg24": 4.37}, "angles_deg": {"H73–O74–Mg24": 127, "Cl61–Mg24–O74": 25, "O74–H73–Cl61": 161, "Mg15–Cl61–H73": 54, "Mg24–Cl61–H73": 12}, "imaginary_wavenumber_per_cm": 77, "stiff_vibrations_per_cm": [1325, 1378, 1490, 1549, 3012, 3067], "bonded_neighbours_Å": {"Mg15": "N77 2.23, O74 2.45, Cl62 2.45, Cl60 2.66, Cl49 2.66, Cl59 2.68", "Mg24": "O74 2.00, Cl66 2.41, Cl48 2.42, Cl58 2.46, Cl59 2.56", "Cl61": "H73 1.60", "H73": "O74 1.13, Cl61 1.60", "O74": "H73 1.13, C75 1.44, Mg24 2.00, Mg15 2.45"}, "bader_charges_e": {"Mg15": 1.75, "Mg24": 1.74, "Cl61": -0.7, "H73": 0.56, "O74": -1.3}, "gap_eV": {"r²SCAN+rVV10": 4.83, "HSE06-D3(BJ)": 5.44}, "dipole_e_Å": 0.62, "other_bonds_since_the_reactants": "Mg15–N77 formed"}, {"state": "intermediate 1", "is": "a minimum", "energy_eV": -0.36, "lengths_Å": {"O74–Mg24": 2.01, "H73–Cl61": 1.33, "H73–O74": 1.76, "Cl61–Mg15": 4.03, "Cl61–Mg24": 4.72}, "other_bonds_since_the_reactants": "Mg15–O74 and Mg15–N77 formed"}, {"state": "the path's end", "is": "a minimum", "energy_eV": -0.71, "lengths_Å": {"O74–Mg24": 1.95, "H73–Cl61": 1.31, "H73–O74": 7.67, "Cl61–Mg15": 7.63, "Cl61–Mg24": 7.52}, "stiff_vibrations_per_cm": [1372, 1506, 2610, 2971, 3015], "bonded_neighbours_Å": {"Mg15": "O74 2.01, N77 2.27, Cl62 2.47, Cl49 2.58, Cl59 2.61, Cl60 2.64", "Mg24": "O74 1.95, Cl66 2.41, Cl48 2.41, Cl59 2.55, Cl58 2.66", "Cl61": "H73 1.31, Mg19 2.76", "H73": "Cl61 1.31", "O74": "C75 1.41, Mg24 1.95, Mg15 2.01"}, "bader_charges_e": {"Mg15": 1.74, "Mg24": 1.74, "Cl61": -0.39, "H73": 0.35, "O74": -1.39}, "gap_eV": {"r²SCAN+rVV10": 5.28, "HSE06-D3(BJ)": 6.06}, "dipole_e_Å": 0.74, "other_bonds_since_the_reactants": "Mg15–O74, Mg15–N77 and Mg19–Cl61 formed"}, {"state": "the surface after the step", "is": "a minimum", "lengths_Å": {"O74–Mg24": 1.95}, "stiff_vibrations_per_cm": [1372, 1505, 2970, 3015], "bonded_neighbours_Å": {"Mg15": "O74 2.01, N77 2.27, Cl62 2.47, Cl49 2.58, Cl59 2.61, Cl60 2.65", "Mg24": "O74 1.95, Cl66 2.41, Cl48 2.41, Cl59 2.56, Cl58 2.67", "O74": "C75 1.42, Mg24 1.95, Mg15 2.01"}, "bader_charges_e": {"Mg15": 1.74, "Mg24": 1.74, "O74": -1.39}, "gap_eV": {"r²SCAN+rVV10": 5.28, "HSE06-D3(BJ)": 6.06}, "band_edges_from_the_vacuum_eV": {"r²SCAN+rVV10": {"highest_filled": -6.29, "lowest_empty": -1.02}, "HSE06-D3(BJ)": {"highest_filled": -7.08, "lowest_empty": -1.01}}, "dipole_e_Å": 0.69, "other_bonds_since_the_reactants": "Mg15–O74 and Mg15–N77 formed"}, {"state": "the leaving gas", "is": "a molecule of HCl", "lengths_Å": {"H73–Cl61": 1.28}, "stiff_vibrations_per_cm": [2971], "bonded_neighbours_Å": {"Cl61": "H73 1.28", "H73": "Cl61 1.28"}, "bader_charges_e": {"Cl61": -0.29, "H73": 0.29}, "homo_lumo_gap_eV": {"r²SCAN+rVV10": 7.77, "HSE06-D3(BJ)": 8.29}}]}, "structures": {"about": "Positions in Å of the reacting groups and the atoms that hold them, with the vacuum along +z. The minima and saddles are r²SCAN+rVV10's. The slab is periodic in its plane, so two bonded atoms may be printed a cell apart.", "the path's start": "Mg15 7.81 11.90 14.29; Mg19 0.77 7.74 13.86; Mg24 4.76 13.82 14.04; Cl48 4.86 13.98 11.54; Cl49 7.92 11.95 11.63; Cl58 4.16 16.29 14.02; Cl59 7.28 14.36 13.94; Cl60 10.38 12.27 13.97; Cl61 5.44 11.42 14.11; Cl62 8.54 9.58 14.57; Cl66 2.36 13.48 14.25; H73 5.05 12.53 15.98; O74 5.05 13.50 16.09; C75 5.83 13.84 17.24; C76 7.33 13.64 17.11; N77 7.81 12.31 16.64; C78 9.24 12.24 17.02; C79 7.11 11.22 17.35; H80 5.44 13.27 18.09; H81 5.65 14.89 17.43; H82 7.73 13.82 18.12; H83 7.77 14.40 16.45; H84 9.65 11.29 16.68; H85 9.79 13.06 16.57; H86 9.34 12.29 18.12; H87 7.58 10.28 17.08; H88 7.17 11.36 18.44; H89 6.07 11.17 17.05", "the saddle": "Mg15 7.91 12.01 14.53; Mg19 0.78 7.68 13.82; Mg24 4.87 14.08 14.02; Cl48 4.89 13.98 11.60; Cl49 7.87 11.98 11.87; Cl58 4.25 16.46 14.01; Cl59 7.38 14.57 13.95; Cl60 10.49 12.38 14.02; Cl61 5.54 9.95 15.28; Cl62 8.73 9.70 14.67; Cl66 2.56 13.67 14.56; H73 5.40 11.53 15.13; O74 5.63 12.64 15.18; C75 5.62 12.91 16.60; C76 6.95 13.48 17.04; N77 8.09 12.62 16.67; C78 9.33 13.40 16.93; C79 8.10 11.41 17.52; H80 5.39 11.97 17.11; H81 4.82 13.62 16.83; H82 6.93 13.62 18.13; H83 7.11 14.46 16.59; H84 10.20 12.77 16.74; H85 9.37 14.26 16.28; H86 9.35 13.73 17.98; H87 9.00 10.83 17.31; H88 8.10 11.70 18.58; H89 7.24 10.79 17.30", "the path's end": "Mg15 7.64 11.84 14.14; Mg19 0.83 7.78 14.01; Mg24 4.82 13.61 13.78; Cl48 4.88 13.94 11.39; Cl49 7.88 12.00 11.57; Cl58 4.20 16.19 13.95; Cl59 7.24 14.41 13.93; Cl60 10.26 12.19 14.04; Cl61 0.71 8.07 16.76; Cl62 8.32 9.47 14.06; Cl66 2.51 13.41 14.41; H73 -0.50 7.79 16.33; O74 5.64 11.91 14.29; C75 5.31 11.29 15.52; C76 6.06 11.99 16.64; N77 7.53 11.93 16.40; C78 8.20 13.10 17.00; C79 8.07 10.72 17.06; H80 5.58 10.22 15.48; H81 4.24 11.33 15.71; H82 5.82 11.58 17.63; H83 5.77 13.05 16.63; H84 9.28 13.03 16.81; H85 7.83 14.01 16.54; H86 8.03 13.14 18.08; H87 9.13 10.62 16.82; H88 7.95 10.80 18.15; H89 7.56 9.83 16.69"}, "notes_on_the_results": {"doubts": ["The potential also found a route to the products apart with no saddle, whose top it puts at -0.5 eV, so the gas may be able to leave without crossing this one.", "DFT also converged a saddle 0.65 eV lower, on a proposed path that the kept run didn't follow. That may belong to only a part of the step or lead to a poorer product, or the barrier may be that much lower.", "This path leaves the surface 0.34 eV above its lowest form, so its reaction energy, and any rise to its products, overstate what the exchange has to cost."]}, "run_times": ["search for a molecule's low forms with the learned potential OrbMol-v2, 2 runs (2 to 17 atoms): 9 to 43 s each on 8 vCPUs (AMD EPYC).", "search for the step's paths with the learned potential PET-MAD and D3(BJ), 2 runs (89 atoms): 2,613 to 2,657 s each on 16 vCPUs (AMD EPYC, Intel Xeon).", "r²SCAN+rVV10 relaxation, with the learned potential PET-MAD choosing the steps, 14 runs (72 to 89 atoms): 39 to 188 s each on 16 vCPUs (AMD EPYC, Intel Xeon).", "r²SCAN+rVV10 single point, with a search for lower electronic states, 22 runs (72 to 89 atoms): 41 to 145 s each on 16 vCPUs (AMD EPYC, AMD EPYC 9755, Intel Xeon).", "r²SCAN+rVV10 relaxation of a molecule in the DFT code, with the learned potential PET-MAD choosing the steps, 4 runs (2 to 17 atoms): 15 to 102 s each on 8 vCPUs (AMD EPYC, Intel Xeon).", "r²SCAN+rVV10 single point of a molecule in the DFT code, with a search for lower electronic states, 6 runs (2 to 17 atoms): 13 to 51 s each on 8 vCPUs (AMD EPYC, AMD EPYC 9755, Intel Xeon).", "r²SCAN+rVV10 search for saddles and their ends in the DFT code, with the learned potential PET-MAD choosing the steps, 2 runs (89 atoms): 1,501 to 7,231 s each on 16 vCPUs (AMD EPYC, Intel Xeon).", "rev-vdW-DF2 single point of a molecule in the DFT code, with a search for lower electronic states, 4 runs (2 to 17 atoms): 12 to 35 s each on 8 vCPUs (AMD EPYC).", "RPBE single point of a molecule in the DFT code, with a search for lower electronic states, 4 runs (2 to 17 atoms): 9 to 18 s each on 8 vCPUs (AMD EPYC, AMD EPYC 9755).", "HSE06-D3(BJ) single point of a molecule in the DFT code, with a search for lower electronic states, 3 runs (2 to 17 atoms): 10 to 63 s each on 8 vCPUs (AMD EPYC, AMD EPYC 9755).", "ωB97M-V single point of a molecule in the DFT code, with a search for lower electronic states, 3 runs (2 to 17 atoms): 28 to 99 s each on 8 vCPUs (AMD EPYC).", "rev-vdW-DF2 single point, with a search for lower electronic states, 3 runs (72 to 87 atoms): 34 to 70 s each on 16 vCPUs (AMD EPYC, Intel Xeon).", "RPBE single point, with a search for lower electronic states, 3 runs (72 to 87 atoms): 21 to 39 s each on 16 vCPUs (AMD EPYC, Intel Xeon).", "HSE06-D3(BJ) single point, with a search for lower electronic states (72 atoms): 432 s on 16 vCPUs (AMD EPYC 9755).", "ωB97M-V single point, with a search for lower electronic states (72 atoms): 1,340 s on 16 vCPUs (AMD EPYC 9755).", "rev-vdW-DF2 single points on 4 structures in the DFT code, with a search for lower electronic states, 2 runs (89 atoms): 200 to 242 s each on 16 vCPUs (AMD EPYC, Intel Xeon).", "RPBE single points on 4 structures in the DFT code, with a search for lower electronic states, 2 runs (89 atoms): 132 to 272 s each on 16 vCPUs (AMD EPYC, Intel Xeon).", "HSE06-D3(BJ) single points on 4 structures in the DFT code, with a search for lower electronic states, 2 runs (89 atoms): 61 to 69 s each on one H100.", "ωB97M-V single points on 4 structures in the DFT code, with a search for lower electronic states, 2 runs (89 atoms): 105 to 106 s each on one H100.", "r²SCAN+rVV10 force constants by finite differences in the DFT code, 10 runs (72 to 89 atoms): 278 to 1,645 s each on 16 vCPUs (AMD EPYC, Intel Xeon).", "r²SCAN+rVV10 force constants by finite differences in the DFT code, 2 runs (2 to 17 atoms): 23 to 133 s each on 8 vCPUs (AMD EPYC).", "search for bound states with the learned potential PET-MAD and D3(BJ) (89 atoms): 272 s on 16 vCPUs (AMD EPYC).", "HSE06-D3(BJ) single point, with a search for lower electronic states (72 atoms): 16 s on one H200.", "ωB97M-V single point, with a search for lower electronic states (72 atoms): 29 s on one H200.", "search for low forms with the learned potential PET-MAD and D3(BJ) (87 atoms): 799 s on 16 vCPUs (AMD EPYC).", "HSE06-D3(BJ) single point, with a search for lower electronic states (87 atoms): 15 s on one H100.", "ωB97M-V single point, with a search for lower electronic states (87 atoms): 30 s on one H100.", "r²SCAN+rVV10 relaxation of a molecule in the DFT code, with the learned potential OrbMol-v2 choosing the steps, 2 runs (2 to 17 atoms): 13 to 22 s each on 16 vCPUs (AMD EPYC).", "HSE06-D3(BJ) single point of a molecule in the DFT code, with a search for lower electronic states (17 atoms): 17 s on one H200.", "ωB97M-V single point of a molecule in the DFT code, with a search for lower electronic states (17 atoms): 19 s on one H200."]}